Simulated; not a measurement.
{"formula": "BaCeCuTe3", "space_group": "Cmcm", "property": "band gap", "method": {"name": "HSE06, without phonons or spin–orbit coupling", "program": "dft", "known_error": "We have no test on such magnets, and in our tests on 44 magnetic insulators of 3d metals HSE06 missed the measured gap by 0.7 eV on average."}, "notes": ["Spin–orbit coupling, which is left out, splits a partly filled f shell, and may change this gap markedly.", "Coordinates of k are in the reciprocal axes of the conventional cell.", "The remaining notes are on the crystal's structure and ground state.", "r²SCAN leaves the 4f electron of trivalent Ce at the Fermi level, which can make an insulator a metal. A partly filled 4f shell has several states in r²SCAN, and a calculation can end in one that is up to 0.1 eV per atom above the lowest.", "r²SCAN+rVV10 can choose the wrong magnetic order, or give one to a crystal that really has none."], "caution": "The crystal's structure or ground state is in some doubt; see the notes after the results.", "values": {"band_gap_eV": 1.38, "gap_type": "indirect", "valence_top_at": "Γ", "conduction_bottom_at": "zone-boundary point k = (0, 1, 0)", "least_direct_gap_eV": 1.67, "least_direct_gap_at": "zone-boundary point k = (0, 1, 0)", "band_gap_with_spin_orbit_eV": null}, "structure": {"cell": {"a": 4.503, "b": 14.785, "c": 11.756}, "sites": [["Ba", "4c", 0, 0.2527, 0.25], ["Ce", "4a", 0, 0, 0], ["Cu", "4c", 0, 0.5338, 0.25], ["Te", "4c", 0, 0.931, 0.25], ["Te", "8f", 0, 0.359, 0.5699]], "relaxed_in": "r²SCAN+rVV10", "starting_structure": "a calculated one from the Open Quantum Materials Database"}, "ground_state": {"method": "r²SCAN+rVV10", "program": "dft", "energy_above_hull_meV_per_atom": 0, "band_gap_eV": 0.55, "band_gap_with_spin_orbit_eV": 0.5, "magnetic_order": "antiferromagnetic", "kind_of_order_is_decided_in_this_method": false}, "notes_on_the_results": {"notes": ["HSE06 with spin–orbit coupling isn't set up here for magnets. The change that the coupling makes in r²SCAN+rVV10 would leave a gap of 1.33 eV, but what it does to this partly filled shell there needn't hold in HSE06.", "The remaining notes are on the crystal's structure and ground state.", "The magnetic order is undecided, since the states that were compared may fill their orbitals differently."]}, "run_times": {"this_property": ["HSE06 single point with band energies (12 atoms, 24 k-points, bands at 5 k-points, spin-polarised): 13 min on 16 vCPUs (Intel Xeon)."]}}